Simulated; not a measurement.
{"formula": "Pt2Sn5", "space_group": "R-3m", "property": "Mössbauer parameters", "of": {"nucleus": "119Sn"}, "method": {"name": "r²SCAN", "program": "dft", "known_error": "In our tests its isomer shifts missed 27 measured ones by 0.12 mm/s on average, and its splittings were typically a quarter off, and too large for tin(II)."}, "notes": ["The parameters are for atoms at rest. Velocities are for the γ ray of 23.87 keV. The splitting has the sign of eQVzz, for the excited level's tabulated quadrupole moment Q of −132 mb (Stone, IAEA, INDC(NDS)-0833, 2021). A site's number counts its element's sites in the structure's order.", "The isomer shift is against CaSnO₃ or SnO₂, from the density at the nucleus by a straight line that is fitted to the measured shifts of 27 sites. How well it ranks similar crystals hasn't been tested.", "Spin–orbit coupling is left out, which can move the gradients at and beside Pt and Sn. In our tests it moved some heavy elements' by next to nothing, and Bi's in Bi₂Se₃ by over half.", "The remaining notes are on the crystal's structure and ground state.", "r²SCAN puts grey tin, the reference for Sn, about 0.1 eV per atom too far below white tin, the metal (against the real difference in Mehl et al., arXiv:2010.07168). So a metal's formation energy can be about 0.1 eV too high for each Sn atom, as our fit to measured intermetallics also finds, with a wide scatter. That changes its energy above the hull only where elemental Sn is a competing phase."], "structure": {"cell": {"a": 4.574, "c": 27.54}, "sites": [["Pt", "6c", 0, 0, 0.1021], ["Sn", "3a", 0, 0, 0], ["Sn", "6c", 0, 0, 0.202], ["Sn", "6c", 0, 0, 0.3936]], "relaxed_in": "r²SCAN", "starting_structure": "a calculated one from the Alexandria database"}, "values": {"sites": {"Sn1": {"isomer_shift_mm_per_s": 2.41, "quadrupole_splitting_mm_per_s": 0.76, "Vzz_1e21_V_per_m2": -9.22, "asymmetry": 0, "Vzz_axis": "along c (towards a neighbouring Pt)"}, "Sn2": {"isomer_shift_mm_per_s": 2.0, "quadrupole_splitting_mm_per_s": -0.2, "Vzz_1e21_V_per_m2": 2.39, "asymmetry": 0, "Vzz_axis": "along c (towards a neighbouring Pt)"}, "Sn3": {"isomer_shift_mm_per_s": 2.37, "quadrupole_splitting_mm_per_s": 0.02, "Vzz_1e21_V_per_m2": -0.24, "asymmetry": 0, "Vzz_axis": "along c"}}, "mean_isomer_shift_mm_per_s": 2.23}, "ground_state": {"method": "r²SCAN", "program": "dft", "energy_above_hull_meV_per_atom": 67, "magnetic_order": "none"}, "notes_on_the_results": {"notes": ["By Löwdin's projections, Sn1's valence shell holds 1.53 s and 2.47 p electrons, of which the p orbital along the axis of Vzz holds 0.89 electrons, and the two across it 0.79 each on average; Sn2's valence shell holds 1.48 s and 2.49 p electrons, of which the p orbital along the axis of Vzz holds 0.81 electrons, and the two across it 0.84 each on average; Sn3's valence shell holds 1.54 s and 2.51 p electrons, of which the p orbital along the axis of Vzz holds 0.85 electrons, and the two across it 0.83 each on average. These counts move charge from anions to cations, so they compare only between sites with like neighbours, and to about 0.03 electron. In our tests an imbalance of under 0.2 electron followed the gradient poorly. In a few test crystals an s electron was worth about +3.6 mm/s of shift, and a p electron −0.4."]}, "run_times": {"this_property": ["r²SCAN single point with electric field gradients (7 atoms, 2,700 k-points): 13 s on 16 vCPUs (AMD EPYC).", "r²SCAN single point with electric field gradients (7 atoms, 1,372 k-points): 25 s on 4 vCPUs (AMD EPYC).", "r²SCAN single point (7 atoms, 578 k-points): 18 s on 4 vCPUs (AMD EPYC).", "Together these used 6.3 vCPU-minutes."]}}